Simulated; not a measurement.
{"series": "dissociative adsorption, as the top layers change (reaction: B₂H₆(g) → BH₃* + BH₃(g); crystal: Si; face: (001)-2×1; cover of the other sites: H; site: the two atoms of one dimer)", "what_changes": "the top layers", "about": "These values are gathered from the members' own records, and the series may have further members that aren't given here. A pair of members is compared in the methods that have both. The methods disagree on it if two put it in opposite orders, each by more than any stated margin, and it's otherwise too close to tell if one is within that margin. Signs are counted likewise. A percentage is null where the mean size is within the margin. Agreement between methods doesn't show that they're right.", "quantities": [{"quantity": "the largest rise on the whole way from the reactants to the products, any desorption included, in eV", "methods_and_checks": [{"for": ["the crystal's own, at the two atoms of one dimer (bare Si and bare Si)", "with its top three layers of Ge, at the two atoms of one dimer (bare Ge and bare Ge)"], "about": "Plane-wave PAW DFT on slabs in the DFT code, with no zero-point terms. A learned potential proposed the structures, r²SCAN+rVV10 converged them, and any other method is a single point on those. This sort of step missed our check against measurements. Against 3 measured activation energies of hydrides' and HCl's sticking on Si(001) and Ge(001), with zero-point terms added and the lowest of our mechanisms for each, r²SCAN+rVV10 was off by 0.33 eV on average (98% of their mean size), and too low in each. On the same structures the error was 0.26 eV (77%) in HSE06-D3(BJ), 0.21 eV (62%) in rev-vdW-DF2, 0.19 eV (57%) in RPBE. An apparent activation energy of sticking is only a rough measure of the saddle's energy from the gas. RPBE has no dispersion term, so can put a state that dispersion binds, as it does a large adsorbed molecule, far too high. The methods' agreement is therefore also counted without it."}, {"for": ["with its top layer of Ge, at the two atoms of one dimer (bare Ge and bare Ge)", "with its top two layers of Ge, at the two atoms of one dimer (bare Ge and bare Ge)"], "about": "Plane-wave PAW DFT on slabs in the DFT code, with no zero-point terms. A learned potential proposed the structures, r²SCAN+rVV10 converged them, and any other method is a single point on those. This sort of step missed our check against measurements. Against 3 measured activation energies of hydrides' and HCl's sticking on Si(001) and Ge(001), with zero-point terms added and the lowest of our mechanisms for each, r²SCAN+rVV10 was off by 0.33 eV on average (98% of their mean size), and too low in each. On the same structures the error was 0.26 eV (77%) in HSE06-D3(BJ), 0.21 eV (62%) in rev-vdW-DF2, 0.19 eV (57%) in RPBE. An apparent activation energy of sticking is only a rough measure of the saddle's energy from the gas. RPBE has no dispersion term, so can put a state that dispersion binds, as it does a large adsorbed molecule, far too high. The methods' agreement is therefore also counted without it. A value “on a cluster” is a hybrid's on the slab, corrected to the named method on a cluster that is cut from it, and so isn't independent of that hybrid's."}], "members": [{"member": "the crystal's own, at the two atoms of one dimer (bare Si and bare Si)", "note": "Its own record says why its value may be off, so it's left out here."}, {"member": "with its top layer of Ge, at the two atoms of one dimer (bare Ge and bare Ge)", "r²SCAN+rVV10": 0.86, "CCSD(T) on a cluster": 0.71, "HSE06-D3(BJ)": 0.97, "rev-vdW-DF2": 1.03, "RPBE": 0.94, "ωB97M-V": 0.82}, {"member": "with its top three layers of Ge, at the two atoms of one dimer (bare Ge and bare Ge)", "note": "No path was found."}, {"member": "with its top two layers of Ge, at the two atoms of one dimer (bare Ge and bare Ge)", "note": "Its own record lists a doubt.", "r²SCAN+rVV10": 0.97, "HSE06-D3(BJ)": 1.1, "rev-vdW-DF2": 1.16, "RPBE": 1.06, "ωB97M-V on a cluster": 0.99}], "agreement": {"margin": 0.03, "all methods but CCSD(T) on a cluster and RPBE and ωB97M-V on a cluster": {"on_each_member's_sign": {"agree": 2, "disagree": 0}, "on_each_pair's_order": {"agree": 1, "disagree": 0}}, "all methods": {"on_each_member's_sign": {"agree": 2, "disagree": 0}, "on_each_pair's_order": {"agree": 1, "disagree": 0}}, "HSE06-D3(BJ) against r²SCAN+rVV10": {"on_each_member's_sign": {"agree": 2, "disagree": 0}, "on_each_pair's_order": {"agree": 1, "disagree": 0}, "mean_difference": 0.12, "mean_absolute_difference_as_percent_of_the_mean_size": 13.1, "mean_absolute_difference_in_changes_between_members_as_percent_of_their_mean_size": 18.2}, "rev-vdW-DF2 against r²SCAN+rVV10": {"on_each_member's_sign": {"agree": 2, "disagree": 0}, "on_each_pair's_order": {"agree": 1, "disagree": 0}, "mean_difference": 0.18, "mean_absolute_difference_as_percent_of_the_mean_size": 19.7, "mean_absolute_difference_in_changes_between_members_as_percent_of_their_mean_size": 18.2}, "RPBE against r²SCAN+rVV10": {"on_each_member's_sign": {"agree": 2, "disagree": 0}, "on_each_pair's_order": {"agree": 1, "disagree": 0}, "mean_difference": 0.085, "mean_absolute_difference_as_percent_of_the_mean_size": 9.3, "mean_absolute_difference_in_changes_between_members_as_percent_of_their_mean_size": 9.1}}}, {"quantity": "the adsorption energy, in eV", "methods_and_checks": [{"for": ["the crystal's own, at the two atoms of one dimer (bare Si and bare Si)", "with its top three layers of Ge, at the two atoms of one dimer (bare Ge and bare Ge)"], "about": "Plane-wave PAW DFT on slabs in the DFT code, with no zero-point terms. A learned potential proposed the structures, r²SCAN+rVV10 converged them, and any other method is a single point on those. This sort of step missed our check against measurements. Against 3 measured activation energies of hydrides' and HCl's sticking on Si(001) and Ge(001), with zero-point terms added and the lowest of our mechanisms for each, r²SCAN+rVV10 was off by 0.33 eV on average (98% of their mean size), and too low in each. On the same structures the error was 0.26 eV (77%) in HSE06-D3(BJ), 0.21 eV (62%) in rev-vdW-DF2, 0.19 eV (57%) in RPBE. An apparent activation energy of sticking is only a rough measure of the saddle's energy from the gas. RPBE has no dispersion term, so can put a state that dispersion binds, as it does a large adsorbed molecule, far too high. The methods' agreement is therefore also counted without it."}, {"for": ["with its top layer of Ge, at the two atoms of one dimer (bare Ge and bare Ge)", "with its top two layers of Ge, at the two atoms of one dimer (bare Ge and bare Ge)"], "about": "Plane-wave PAW DFT on slabs in the DFT code, with no zero-point terms. A learned potential proposed the structures, r²SCAN+rVV10 converged them, and any other method is a single point on those. This sort of step missed our check against measurements. Against 3 measured activation energies of hydrides' and HCl's sticking on Si(001) and Ge(001), with zero-point terms added and the lowest of our mechanisms for each, r²SCAN+rVV10 was off by 0.33 eV on average (98% of their mean size), and too low in each. On the same structures the error was 0.26 eV (77%) in HSE06-D3(BJ), 0.21 eV (62%) in rev-vdW-DF2, 0.19 eV (57%) in RPBE. An apparent activation energy of sticking is only a rough measure of the saddle's energy from the gas. RPBE has no dispersion term, so can put a state that dispersion binds, as it does a large adsorbed molecule, far too high. The methods' agreement is therefore also counted without it. A value “on a cluster” is a hybrid's on the slab, corrected to the named method on a cluster that is cut from it, and so isn't independent of that hybrid's."}], "members": [{"member": "the crystal's own, at the two atoms of one dimer (bare Si and bare Si)", "note": "Its own record lists a doubt. Its largest rise ends at a product far above its lowest.", "r²SCAN+rVV10": -0.27, "HSE06-D3(BJ)": -0.38, "rev-vdW-DF2": -0.29, "RPBE": 0.21}, {"member": "with its top layer of Ge, at the two atoms of one dimer (bare Ge and bare Ge)", "r²SCAN+rVV10": -0.34, "CCSD(T) on a cluster": -0.37, "HSE06-D3(BJ)": -0.43, "rev-vdW-DF2": -0.33, "RPBE": 0.19, "ωB97M-V": -0.43}, {"member": "with its top three layers of Ge, at the two atoms of one dimer (bare Ge and bare Ge)", "r²SCAN+rVV10": -0.31, "HSE06-D3(BJ)": -0.41, "rev-vdW-DF2": -0.29, "RPBE": 0.21}, {"member": "with its top two layers of Ge, at the two atoms of one dimer (bare Ge and bare Ge)", "note": "Its own record lists a doubt.", "r²SCAN+rVV10": -0.34, "HSE06-D3(BJ)": -0.43, "rev-vdW-DF2": -0.32, "RPBE": 0.21, "ωB97M-V on a cluster": -0.4}], "agreement": {"margin": 0.03, "all methods but RPBE and CCSD(T) on a cluster and ωB97M-V on a cluster": {"on_each_member's_sign": {"agree": 4, "disagree": 0}, "on_each_pair's_order": {"agree": 1, "disagree": 0, "too_close_to_tell": 5}}, "all methods": {"on_each_member's_sign": {"agree": 0, "disagree": 4}, "on_each_pair's_order": {"agree": 0, "disagree": 0, "too_close_to_tell": 6}}, "HSE06-D3(BJ) against r²SCAN+rVV10": {"on_each_member's_sign": {"agree": 4, "disagree": 0}, "on_each_pair's_order": {"agree": 2, "disagree": 0, "too_close_to_tell": 4}, "mean_difference": -0.0975, "mean_absolute_difference_as_percent_of_the_mean_size": 31.0, "mean_absolute_difference_in_changes_between_members_as_percent_of_their_mean_size": 29.2}, "rev-vdW-DF2 against r²SCAN+rVV10": {"on_each_member's_sign": {"agree": 4, "disagree": 0}, "on_each_pair's_order": {"agree": 1, "disagree": 0, "too_close_to_tell": 5}, "mean_difference": 0.0075, "mean_absolute_difference_as_percent_of_the_mean_size": 5.6, "mean_absolute_difference_in_changes_between_members_as_percent_of_their_mean_size": 54.2}, "RPBE against r²SCAN+rVV10": {"on_each_member's_sign": {"agree": 0, "disagree": 4}, "on_each_pair's_order": {"agree": 0, "disagree": 0, "too_close_to_tell": 6}, "mean_difference": 0.52, "mean_absolute_difference_as_percent_of_the_mean_size": 165.1, "mean_absolute_difference_in_changes_between_members_as_percent_of_their_mean_size": 91.7}}}, {"quantity": "the reaction energy, in eV", "methods_and_checks": [{"for": ["the crystal's own, at the two atoms of one dimer (bare Si and bare Si)", "with its top three layers of Ge, at the two atoms of one dimer (bare Ge and bare Ge)"], "about": "Plane-wave PAW DFT on slabs in the DFT code, with no zero-point terms. A learned potential proposed the structures, r²SCAN+rVV10 converged them, and any other method is a single point on those. This sort of step missed our check against measurements. Against 3 measured activation energies of hydrides' and HCl's sticking on Si(001) and Ge(001), with zero-point terms added and the lowest of our mechanisms for each, r²SCAN+rVV10 was off by 0.33 eV on average (98% of their mean size), and too low in each. On the same structures the error was 0.26 eV (77%) in HSE06-D3(BJ), 0.21 eV (62%) in rev-vdW-DF2, 0.19 eV (57%) in RPBE. An apparent activation energy of sticking is only a rough measure of the saddle's energy from the gas. RPBE has no dispersion term, so can put a state that dispersion binds, as it does a large adsorbed molecule, far too high. The methods' agreement is therefore also counted without it."}, {"for": ["with its top layer of Ge, at the two atoms of one dimer (bare Ge and bare Ge)", "with its top two layers of Ge, at the two atoms of one dimer (bare Ge and bare Ge)"], "about": "Plane-wave PAW DFT on slabs in the DFT code, with no zero-point terms. A learned potential proposed the structures, r²SCAN+rVV10 converged them, and any other method is a single point on those. This sort of step missed our check against measurements. Against 3 measured activation energies of hydrides' and HCl's sticking on Si(001) and Ge(001), with zero-point terms added and the lowest of our mechanisms for each, r²SCAN+rVV10 was off by 0.33 eV on average (98% of their mean size), and too low in each. On the same structures the error was 0.26 eV (77%) in HSE06-D3(BJ), 0.21 eV (62%) in rev-vdW-DF2, 0.19 eV (57%) in RPBE. An apparent activation energy of sticking is only a rough measure of the saddle's energy from the gas. RPBE has no dispersion term, so can put a state that dispersion binds, as it does a large adsorbed molecule, far too high. The methods' agreement is therefore also counted without it. A value “on a cluster” is a hybrid's on the slab, corrected to the named method on a cluster that is cut from it, and so isn't independent of that hybrid's."}], "members": [{"member": "the crystal's own, at the two atoms of one dimer (bare Si and bare Si)", "note": "Its own record lists a doubt. Its largest rise ends at a product far above its lowest.", "r²SCAN+rVV10": -0.14, "HSE06-D3(BJ)": -0.09, "rev-vdW-DF2": -0.02, "RPBE": 0.18}, {"member": "with its top layer of Ge, at the two atoms of one dimer (bare Ge and bare Ge)", "r²SCAN+rVV10": 0.52, "CCSD(T) on a cluster": 0.34, "HSE06-D3(BJ)": 0.55, "rev-vdW-DF2": 0.7, "RPBE": 0.94, "ωB97M-V": 0.4}, {"member": "with its top three layers of Ge, at the two atoms of one dimer (bare Ge and bare Ge)", "r²SCAN+rVV10": 0.64, "HSE06-D3(BJ)": 0.68, "rev-vdW-DF2": 0.86, "RPBE": 1.07}, {"member": "with its top two layers of Ge, at the two atoms of one dimer (bare Ge and bare Ge)", "note": "Its own record lists a doubt.", "r²SCAN+rVV10": 0.63, "HSE06-D3(BJ)": 0.67, "rev-vdW-DF2": 0.84, "RPBE": 1.06, "ωB97M-V on a cluster": 0.59}], "agreement": {"margin": 0.03, "all methods but RPBE and CCSD(T) on a cluster and ωB97M-V on a cluster": {"on_each_member's_sign": {"agree": 3, "disagree": 0, "too_close_to_tell": 1}, "on_each_pair's_order": {"agree": 5, "disagree": 0, "too_close_to_tell": 1}}, "all methods": {"on_each_member's_sign": {"agree": 3, "disagree": 1}, "on_each_pair's_order": {"agree": 5, "disagree": 0, "too_close_to_tell": 1}}, "HSE06-D3(BJ) against r²SCAN+rVV10": {"on_each_member's_sign": {"agree": 4, "disagree": 0}, "on_each_pair's_order": {"agree": 5, "disagree": 0, "too_close_to_tell": 1}, "mean_difference": 0.04, "mean_absolute_difference_as_percent_of_the_mean_size": 8.3, "mean_absolute_difference_in_changes_between_members_as_percent_of_their_mean_size": 2.4}, "rev-vdW-DF2 against r²SCAN+rVV10": {"on_each_member's_sign": {"agree": 3, "disagree": 0, "too_close_to_tell": 1}, "on_each_pair's_order": {"agree": 5, "disagree": 0, "too_close_to_tell": 1}, "mean_difference": 0.182, "mean_absolute_difference_as_percent_of_the_mean_size": 37.8, "mean_absolute_difference_in_changes_between_members_as_percent_of_their_mean_size": 13.5}, "RPBE against r²SCAN+rVV10": {"on_each_member's_sign": {"agree": 3, "disagree": 1}, "on_each_pair's_order": {"agree": 5, "disagree": 0, "too_close_to_tell": 1}, "mean_difference": 0.4, "mean_absolute_difference_as_percent_of_the_mean_size": 82.9, "mean_absolute_difference_in_changes_between_members_as_percent_of_their_mean_size": 13.9}}}]}